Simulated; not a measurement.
{"formula": "BaSiO3", "space_group": "P2_12_12_1", "property": "phonon spectrum", "method": {"name": "harmonic phonons by finite displacements in r²SCAN", "program": "The DFT code for the forces and phonopy 4.13 for the interpolation, with our own scripts for the force constants and sums", "known_error": "In our tests of r²SCAN on insulators without moments, the highest optical frequency at Γ, without any longitudinal shift, was typically 1.3% from the measured one (91 crystals) and the entropy at 298 K 1.2% (62), with nine in ten within about 6 and 4%, but one soft polar mode was 30% too low."}, "notes": ["The force constants are from frozen waves at 10 distinct wavevectors, on a superlattice that is at least 14 Å across.", "The LO–TO splitting is from Born charges and ε∞ found by perturbation theory with r²SCAN.", "The optical frequencies at Γ are without the shift of the longitudinal modes.", "The sums over the modes are given whether or not the crystal survives to each temperature, and leave out anharmonicity and thermal expansion.", "An instability between the calculated wavevectors could be missed, as could a weak one to a uniform strain.", "The Debye temperature is that of a Debye spectrum with the same mean frequency, and can lie far from the usual one, which rests on the sound waves.", "The dispersion's lines are in the reciprocal axes of the conventional cell, and run from Γ up to the wave that doubles the primitive cell. A point with * is interpolated, which is least sure for the lowest branches, and can make a real mode imaginary. At ζ = 0 the longitudinal modes have their shift for that direction.", "Wavevectors q are in the reciprocal axes of the conventional cell.", "The remaining notes are on the crystal's structure and ground state.", "A real form can lie above another if it is made at high pressure or temperature. DFT can also misrank two forms, as r²SCAN puts rutile above anatase, and hcp Co above bcc.", "The gap in r²SCAN is typically 20 to 30% too narrow, by our tests."], "structure": {"cell": {"a": 4.589, "b": 5.618, "c": 12.475}, "sites": [["Ba", "4a", 0.229, 0.1867, 0.1426], ["Si", "4a", 0.1759, 0.8004, 0.9266], ["O", "4a", 0.1771, 0.2794, 0.5434], ["O", "4a", 0.2408, 0.0762, 0.904], ["O", "4a", 0.2436, 0.6141, 0.8329]], "relaxed_in": "r²SCAN", "starting_structure": "a calculated one from the Materials Project"}, "values": {"has_imaginary_modes": false, "highest_frequency_cm-1": 1080, "optical_frequencies_at_gamma_cm-1": [41, 50, 52, 63, 70, 71, 81, 85, 99, 107, 118, 122, 127, 132, 143, 148, 152, 174, 180, 185, 195, 225, 256, 257, 258, 301, 308, 357, 358, 392, 395, 402, 407, 407, 412, 488, 498, 516, 522, 530, 534, 594, 597, 734, 743, 889, 890, 890, 902, 963, 966, 978, 991, 998, 1006, 1016, 1037], "highest_longitudinal_frequency_at_gamma_cm-1": 1080, "frequencies_at_zone_boundary_cm-1": {"q = (0, 0, 1/2)": [28, 28, 32, 32, 47, 47, 75, 75, 78, 78, 85, 85, 119, 119, 127, 127, 137, 137, 160, 160, 182, 182, 192, 192, 247, 247, 257, 257, 304, 304, 357, 357, 396, 396, 407, 407, 422, 422, 493, 493, 519, 519, 534, 534, 596, 596, 744, 744, 890, 890, 903, 903, 965, 965, 992, 992, 1006, 1006, 1045, 1045], "q = (1/2, 1/2, 0)": [47, 47, 61, 61, 82, 82, 89, 89, 103, 103, 106, 106, 110, 110, 112, 112, 152, 152, 156, 156, 182, 182, 182, 182, 271, 271, 275, 275, 336, 336, 337, 337, 417, 417, 419, 419, 433, 433, 439, 439, 486, 486, 494, 494, 698, 698, 700, 700, 925, 925, 927, 927, 959, 959, 960, 960, 1016, 1016, 1020, 1020], "q = (1/2, 0, 0)": [49, 49, 63, 63, 84, 84, 88, 88, 102, 102, 111, 111, 118, 118, 125, 125, 132, 132, 136, 136, 185, 185, 190, 190, 271, 271, 298, 298, 311, 311, 322, 322, 424, 424, 429, 429, 437, 437, 452, 452, 476, 476, 481, 481, 703, 703, 706, 706, 927, 927, 936, 936, 961, 961, 966, 966, 1004, 1004, 1009, 1009], "q = (0, 1/2, 0)": [50, 50, 65, 65, 72, 72, 74, 74, 90, 90, 93, 93, 114, 114, 118, 118, 136, 136, 154, 154, 179, 179, 205, 205, 257, 257, 261, 261, 294, 294, 360, 360, 392, 392, 402, 402, 405, 405, 490, 490, 529, 529, 531, 531, 595, 595, 734, 734, 883, 883, 890, 890, 966, 966, 977, 977, 1033, 1033, 1065, 1065], "q = (0, 1/2, 1/2)": [53, 53, 55, 55, 72, 72, 77, 77, 85, 85, 104, 104, 111, 111, 118, 118, 137, 137, 152, 152, 179, 179, 205, 205, 257, 257, 260, 260, 294, 294, 361, 361, 393, 393, 402, 402, 403, 403, 491, 491, 527, 527, 532, 532, 595, 595, 734, 734, 883, 883, 890, 890, 966, 966, 977, 977, 1031, 1031, 1067, 1067], "q = (1/2, 1/2, 1/2)": [53, 53, 53, 53, 87, 87, 87, 87, 101, 101, 101, 101, 113, 113, 113, 113, 154, 154, 154, 154, 182, 182, 182, 182, 273, 273, 273, 273, 337, 337, 337, 337, 418, 418, 418, 418, 435, 435, 435, 435, 490, 490, 490, 490, 700, 700, 700, 700, 926, 926, 926, 926, 960, 960, 960, 960, 1018, 1018, 1018, 1018], "q = (1/2, 0, 1/2)": [55, 55, 56, 56, 81, 81, 90, 90, 105, 105, 110, 110, 120, 120, 124, 124, 133, 133, 135, 135, 180, 180, 189, 189, 285, 285, 287, 287, 313, 313, 321, 321, 425, 425, 426, 426, 444, 444, 447, 447, 478, 478, 478, 478, 703, 703, 705, 705, 927, 927, 936, 936, 963, 963, 964, 964, 1007, 1007, 1007, 1007]}, "dispersion_cm-1": {"(ζ, 0, 0)": {"ζ = 0": [0, 0, 0, 41, 50, 52, 63, 70, 72, 81, 85, 99, 109, 118, 127, 131, 143, 148, 152, 163, 174, 180, 195, 196, 225, 256, 257, 264, 301, 308, 357, 363, 392, 395, 407, 407, 407, 430, 488, 516, 522, 530, 534, 539, 594, 615, 734, 743, 889, 890, 902, 944, 963, 978, 984, 991, 998, 1006, 1016, 1037], "ζ = 1/4*": [45, 51, 53, 61, 62, 69, 74, 85, 87, 92, 93, 101, 106, 115, 126, 130, 139, 139, 151, 158, 178, 178, 185, 193, 232, 255, 271, 288, 306, 321, 339, 343, 395, 406, 414, 416, 439, 443, 465, 493, 496, 496, 506, 511, 646, 657, 732, 736, 903, 911, 917, 937, 966, 970, 982, 983, 1000, 1005, 1013, 1013], "ζ = 1/2": [49, 49, 63, 63, 84, 84, 88, 88, 102, 102, 111, 111, 118, 118, 125, 125, 132, 132, 136, 136, 185, 185, 190, 190, 271, 271, 298, 298, 311, 311, 322, 322, 424, 424, 429, 429, 437, 437, 452, 452, 476, 476, 481, 481, 703, 703, 706, 706, 927, 927, 936, 936, 961, 961, 966, 966, 1004, 1004, 1009, 1009]}, "(0, ζ, 0)": {"ζ = 0": [0, 0, 0, 41, 50, 57, 63, 70, 71, 81, 86, 99, 107, 118, 122, 132, 138, 143, 148, 164, 180, 185, 195, 225, 226, 256, 257, 258, 301, 308, 357, 358, 392, 395, 402, 407, 412, 412, 488, 498, 522, 530, 531, 535, 594, 597, 734, 744, 889, 890, 890, 904, 963, 966, 978, 998, 1006, 1015, 1032, 1080], "ζ = 1/4*": [32, 43, 48, 59, 64, 66, 68, 74, 80, 83, 93, 96, 111, 113, 116, 123, 131, 138, 149, 166, 177, 184, 199, 216, 241, 257, 259, 259, 296, 303, 358, 359, 392, 397, 398, 404, 405, 411, 490, 490, 527, 530, 532, 533, 594, 596, 733, 740, 885, 890, 890, 894, 964, 967, 977, 988, 1016, 1035, 1038, 1076], "ζ = 1/2": [50, 50, 65, 65, 72, 72, 74, 74, 90, 90, 93, 93, 114, 114, 118, 118, 136, 136, 154, 154, 179, 179, 205, 205, 257, 257, 261, 261, 294, 294, 360, 360, 392, 392, 402, 402, 405, 405, 490, 490, 529, 529, 531, 531, 595, 595, 734, 734, 883, 883, 890, 890, 966, 966, 977, 977, 1033, 1033, 1065, 1065]}, "(0, 0, ζ)": {"ζ = 0": [0, 0, 0, 48, 50, 52, 63, 71, 73, 81, 85, 107, 118, 122, 127, 128, 132, 148, 152, 160, 174, 180, 185, 220, 225, 256, 257, 257, 301, 308, 357, 358, 392, 402, 407, 407, 412, 428, 488, 498, 516, 522, 534, 534, 594, 597, 743, 745, 890, 890, 902, 905, 963, 966, 991, 994, 998, 1015, 1037, 1050], "ζ = 1/4*": [14, 17, 27, 41, 45, 52, 68, 73, 75, 82, 83, 99, 118, 120, 127, 128, 133, 144, 157, 161, 179, 181, 184, 207, 236, 254, 256, 258, 302, 307, 357, 357, 393, 400, 407, 407, 416, 426, 490, 496, 517, 521, 534, 534, 595, 597, 744, 745, 890, 890, 902, 904, 964, 966, 991, 993, 1001, 1012, 1040, 1049], "ζ = 1/2": [28, 28, 32, 32, 47, 47, 75, 75, 78, 78, 85, 85, 119, 119, 127, 127, 137, 137, 160, 160, 182, 182, 192, 192, 247, 247, 257, 257, 304, 304, 357, 357, 396, 396, 407, 407, 422, 422, 493, 493, 519, 519, 534, 534, 596, 596, 744, 744, 890, 890, 903, 903, 965, 965, 992, 992, 1006, 1006, 1045, 1045]}}, "density_of_states": {"bin_width_cm-1": 100, "percent_of_modes": [18, 21, 8, 9, 14, 5, 3, 3, 2, 11, 7]}, "mean_frequency_cm-1": 415, "mean_frequency_by_element_cm-1": {"Ba": 94, "Si": 585, "O": 465}, "debye_temperature_of_the_mean_frequency_K": 796, "widest_gap_cm-1": 138, "branch_groups": [{"branches": 32, "range_cm-1": [0, 363], "kinetic_energy_percent": {"O": 51, "Ba": 37, "Si": 11}}, {"branches": 12, "range_cm-1": [385, 539], "kinetic_energy_percent": {"O": 77, "Si": 22}}, {"branches": 4, "range_cm-1": [594, 745], "kinetic_energy_percent": {"O": 55, "Si": 45}}, {"branches": 4, "range_cm-1": [883, 944], "kinetic_energy_percent": {"O": 74, "Si": 26}}, {"branches": 8, "range_cm-1": [959, 1080], "kinetic_energy_percent": {"O": 64, "Si": 36}}], "zero_point_energy_meV_per_atom": 77.1, "vibrational_free_energy_meV_per_atom": {"50 K": 77, "100 K": 74, "200 K": 62, "298 K": 42, "600 K": -50, "1000 K": -227}, "vibrational_entropy_J_per_K_mol_atoms": {"50 K": 2.7, "100 K": 7.6, "200 K": 15.7, "298 K": 22.1, "600 K": 36.2, "1000 K": 48.0}, "isochoric_heat_capacity_J_per_K_mol_atoms": {"50 K": 4.9, "100 K": 9.2, "200 K": 14.4, "298 K": 17.7, "600 K": 22.2, "1000 K": 23.8}, "isochoric_specific_heat_at_298_K_J_per_g_K": 0.414, "mean_on_site_force_constant_N_per_m": {"Ba": 90, "Si": 746, "O": 293}, "rms_displacement_along_one_axis_at_298_K_Å": {"Ba": 0.101, "Si": 0.082, "O": 0.12}, "rms_displacement_along_one_axis_at_0_K_Å": {"Ba": 0.04, "Si": 0.044, "O": 0.064}, "rms_displacement_by_axis_at_298_K_Å": {"Ba": {"a": 0.091, "b": 0.102, "c": 0.111}, "Si": {"a": 0.075, "b": 0.085, "c": 0.086}, "O": {"a": 0.101, "b": 0.122, "c": 0.134}}}, "measured": ["Measured: heat capacity 90 J/(mol K), or 18 J/(K·mol of atoms) (298 K).", "Measured: heat capacity 90 J/(mol K), or 18 J/(K·mol of atoms) (298 K, National Bureau of Standards tables value).", "Measured: heat capacity 90 J/(mol K) (298 K, National Bureau of Standards tables value).", "Measured: standard entropy 26.8 cal/(mol K) (298 K).", "Measured: standard entropy 109.6 J/(mol K) (298 K, tabulated standard value).", "Measured: standard entropy 104.6 J/(mol K), or 20.92 J/(K·mol of atoms) (298 K)."], "ground_state": {"method": "r²SCAN", "program": "dft", "energy_above_hull_meV_per_atom": 15, "magnetic_order": "none"}, "notes_on_the_results": {"notes": ["The zone's boundary is listed only where a wave doubles the cell. The softest mode there has 64% of its kinetic energy on Ba, 22% on O and 13% on Si, and moves the atoms mostly along b.", "The remaining notes are on the crystal's structure and ground state.", "The crystal lies 15 meV per atom above another structure of this formula, one from the Materials Project in space group C2/c."]}, "run_times": {"this_property": ["r²SCAN single point (20 atoms, 48 k-points): 25 s on 4 vCPUs (AMD EPYC).", "r²SCAN single point, 195 runs: from 6 s (20 atoms, 48 k-points) to 56 s (80 atoms, 12 k-points) on 16 vCPUs, summing to 60 min.", "r²SCAN DFPT permittivity and Born charges with their ground state (20 atoms, 32 k-points, further k-points of its own for the field's response): 21 s on 16 vCPUs (Intel Xeon).", "phonopy, phonon spectrum and thermal properties from given force constants (20 atoms): 4 s on 4 vCPUs (AMD EPYC).", "phonopy, phonon density of states from given force constants (20 atoms): 2 s on 4 vCPUs (AMD EPYC).", "phonopy, phonon dispersion from given force constants (20 atoms): 2 s on 4 vCPUs (AMD EPYC).", "Together these used 16 vCPU-hours."]}}